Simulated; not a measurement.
{"property": "adsorption energy", "adsorbate": "SiMe3(NMe2)", "adsorbate_name": "(dimethylamino)trimethylsilane", "adsorbate_formula": "C5H15NSi", "surface": "a free monolayer of h-BN", "series": ["Adsorption of trimethylsilyl compounds, Me3SiX, on a free monolayer of h-BN, changing the group X", "Adsorption of SiMe3(NMe2) on layered materials, changing the material"], "definition": "The energy of the slab with one adsorbate, less those of the relaxed clean slab and the free adsorbate, so that a negative one means binding. It has no zero-point, thermal or spin–orbit term.", "method": "Plane-wave PAW DFT in our DFT code, with a dipole correction and Gaussian smearing of 0.01 eV, extrapolated to none. r²SCAN+rVV10 relaxed the slabs at a cutoff of 570 eV with the Γ point. rev-vdW-DF2, RPBE-D3, HSE06-D3 and ωB97M-V are self-consistent single points on those structures, at 510 eV (570 for ωB97M-V). D3 is the dftd3 library's, with zero damping for RPBE and Becke–Johnson damping for HSE06. VASP 6.6.1 repeated the main single points at 600 eV, from two starts of the spins and with a free moment. The free adsorbate is in a box, at Γ, relaxed from a conformer that the learned potential OrbMol chose. Our DFT code's cutoffs are the middle of a smooth edge, and its single points have its search for lower electronic states. The slab's runs have no spin, and that with the adsorbate was tested for a magnetic state.", "slab": "The sheet has the bulk crystal's lattice, and one atom is held so that it can't drift. Its cell has 25 B and 25 N, and one adsorbate on one side, which is 0.74 per nm².", "search": "The learned potential PET-MAD with D3 and another learned potential proposed poses from 240 starts and 48 further moves. DFT took a few steps in 10 trials, and went on to relax 4. The search was for the whole molecule, and didn't look for its reactions, whose products may lie much lower. Starts were put in contact, so a barrier may lie between the gas and a structure here.", "known_errors": "Against 9 measured energies of hydrocarbons, N₂ and CO on graphite or graphene, r²SCAN+rVV10 passed our check. It missed them by 0.01 eV on average (3% of their mean), and changes between like cases by 0.02 eV (7%). The other methods' errors in the energies were 6% in rev-vdW-DF2 and 6% in RPBE-D3. None of those adsorbates had Si, so this case counts as unchecked. In 76 adsorptions of molecules on silicon and, less often, its oxide and nitride, mostly weak ones, the mean differences from our values corrected to CCSD(T) were 8% (0.05 eV) for r²SCAN+rVV10, 10% for rev-vdW-DF2, 12% for ωB97M-V, 15% for RPBE-D3 and 17% for HSE06-D3. In 70 random cases, two searches that were at least as thorough as this one differed by over 0.05 eV in five (by up to 1.2 eV, or about 50%), and in a sixth only one of them found a minimum with the molecule whole. So a lower structure is missed in a few per cent or more. In 25 cases, 1.3 to 2 times the area moved the energy by 0.02 eV on average (1%), and 0.19 at most. In 27 cases on nine crystalline faces, a slab half as thick again moved it by 0.01 eV on average (1%) and 0.08 at most, but on rutile TiO₂(110) the thickness moved it by up to 0.3 eV (12%).", "adsorption_energy_eV": {"r²SCAN+rVV10": -0.5, "rev-vdW-DF2": -0.48, "RPBE-D3": -0.5, "HSE06-D3": -0.55, "ωB97M-V": -0.6, "r²SCAN+rVV10 in VASP": -0.51}, "agreement": "The 5 functionals agree on the sign. They span 0.12 eV, or 24% of r²SCAN+rVV10's value.", "log10_of_the_desorption_rate_per_s": {"about": "Only an estimate, which takes the binding energy for the barrier. Its prefactor of 1e16 per second is assumed, and could be off by two or three powers of ten. Each 0.1 eV of error in the energy is about another, and r²SCAN+rVV10 mostly binds too strongly, so the true rate is probably higher, and may lie outside the range. A reaction may come first.", "150 °C": {"r²SCAN+rVV10": 10, "range_over_the_functionals": [9, 10]}, "300 °C": {"r²SCAN+rVV10": 12, "range_over_the_functionals": [11, 12]}}, "in_r²SCAN+rVV10": {"geometry": {"about": "A bond here is a distance within 0.4 Å of the sum of two covalent radii, or 0.3 Å with H.", "binding": "No atom of it is within bonding distance of the surface, and it has no ordinary hydrogen bond.", "pair_that_comes_nearest_to_a_bond_ang": {"adsorbate H to surface B": 2.76}, "height_of_its_lowest_N_over_the_outermost_B_and_N_ang": 3.29, "largest_move_in_the_slab_but_for_H_ang": {"N": 0.03}, "shortest_distance_to_its_periodic_images_ang": 6.87}, "parts_of_the_energy_eV": {"straining_the_slab": 0.0, "straining_the_adsorbate": 0.01, "joining_the_two_in_those_shapes": -0.51}, "rVV10's_term_within_the_whole_eV": -0.34, "bader_charges_e": {"net_on_the_adsorbate's_atoms": 0.0}, "dipole_of_the_free_adsorbate_debye": 0.21, "shift_of_the_vacuum_level_on_adsorption_eV": -0.09, "structure": {"about": "In Å, from the slab's nearest atom, with z along the outward normal.", "cell_ang": [[12.503, 0.0, 0.0], [-6.251, 10.828, 0.0], [0.0, 0.0, 21.0]], "adsorbate": ["Si -2.49 0.33 4.10", "C -4.00 -0.65 3.58", "H -4.09 -0.69 2.50", "H -3.92 -1.67 3.96", "H -4.92 -0.22 3.98", "C -0.93 -0.57 3.60", "H -0.96 -1.60 3.97", "H -0.03 -0.11 4.02", "H -0.82 -0.61 2.52", "C -2.51 0.51 5.97", "H -1.64 1.08 6.32", "H -2.49 -0.46 6.47", "H -3.40 1.03 6.31", "C -3.73 2.66 3.39", "N -2.52 1.87 3.30", "C -1.34 2.72 3.40", "H -4.61 2.04 3.21", "H -3.73 3.46 2.63", "H -3.86 3.15 4.37", "H -0.43 2.13 3.23", "H -1.24 3.21 4.38", "H -1.37 3.50 2.64"], "nearest_atoms_of_the_slab": ["N 0.00 0.00 0.00", "N -5.00 0.00 0.00", "B -5.00 -1.44 0.00", "B 0.00 -1.44 0.01", "B -1.25 0.72 -0.01", "B -3.75 0.72 -0.01", "N -3.75 -2.17 0.00", "B -2.50 2.88 -0.01", "N -3.75 2.17 -0.03", "N -2.50 4.33 0.01", "B -5.00 2.89 0.00", "N -1.25 2.17 -0.02", "N -1.25 -2.17 0.00", "B 0.00 2.89 0.01", "N -5.00 4.33 0.02", "B -1.25 5.05 0.02", "N -2.50 0.00 -0.02", "B -2.50 -1.44 0.00", "B -3.75 5.05 0.02", "N 0.00 4.33 0.02", "B 1.25 0.72 0.02", "B -6.25 0.72 0.01", "N -6.25 2.17 0.02", "N 1.25 -2.17 0.02", "N -6.25 -2.17 0.02", "N 1.25 2.17 0.02", "B -3.75 -3.61 0.02"]}}, "orbital_levels_from_the_vacuum_eV": {"about": "A thin slab's edges differ from a thick crystal's, and may be those of either face. An empty level within 1.2 eV of the vacuum is left out.", "r²SCAN+rVV10": {"clean_slab_over_the_whole_zone": {"highest_filled": -6.03}, "free_adsorbate": {"highest_filled": -4.97}, "clean_slab_on_the_mesh": {"highest_filled": -6.44}, "with_the_adsorbate_on_the_mesh": {"highest_filled": -5.07, "shares_of_those_on_the_adsorbate": [0.98]}}, "HSE06": {"clean_slab_over_the_whole_zone": {"highest_filled": -6.57}, "free_adsorbate": {"highest_filled": -5.67}, "clean_slab_on_the_mesh": {"highest_filled": -7.0}, "with_the_adsorbate_on_the_mesh": {"highest_filled": -5.75, "shares_of_those_on_the_adsorbate": [0.98]}}}, "runs_below": "They are those on the slab with its adsorbate, and any that ran out of memory. The references' had like inputs, and are left out with their warnings. The first steps were stopped after six on purpose, which our DFT code can call a failure.", "run_times": ["relaxations with a learned potential, and not DFT (72 atoms): 47 s on one shared H100.", "search for poses with the learned potential PET-MAD-S 1.6.0 and D3 (72 atoms): 1,215 s on 16 vCPUs (AMD EPYC).", "r²SCAN+rVV10 first steps from several poses in our DFT code, 3 runs (72 atoms): 81 to 223 s each on 8 vCPUs (AMD EPYC).", "r²SCAN+rVV10 relaxation in our DFT code, 3 runs (72 atoms): 19 to 22 s each on 8 vCPUs (AMD EPYC).", "r²SCAN+rVV10 single point in our DFT code, 2 runs (72 atoms): 60 to 87 s each on 8 vCPUs (AMD EPYC).", "rev-vdW-DF2 and RPBE single points in our DFT code (72 atoms): 27 s on 8 vCPUs (AMD EPYC).", "HSE06 single point in our DFT code (72 atoms): 16 s on one H100.", "ωB97M-V single point in our DFT code (72 atoms): 18 s on one H100."]}